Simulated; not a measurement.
{"formula": "BaNi2Al3", "space_group": "Cmcm", "property": "relaxed structure and formation energy", "method": {"name": "r²SCAN", "program": "dft", "known_error": "On alloys and other crystals with few anions or none in our tests, it missed measured formation enthalpies by 0.05 eV per atom and volumes by 1.5% on average. Its competing phases and elements may have used any of our builds. Put on one zero, their energies agreed within 0.13 meV per atom in nine of ten, but about one magnetic run in fifty ended in another state."}, "notes": ["A learned potential took the relaxation's first steps, and DFT finished it. No distortion of lower symmetry was looked for, except any that an order of spins or orbitals brings, so the crystal may be unstable against one.", "The hull is built from a list of measured and predicted phases of these elements, in the same method. Most of those were relaxed by a learned potential and then loosely by DFT, which in a few left the potential's cell as it was.", "In our tests the cohesive energies of 22 transition metals missed by 0.4 eV per atom on average, and a compound carries its elements' errors in proportion.", "The states at the Fermi level are averaged over about 0.1 eV.", "A label such as Al1 counts that element's sites, in the structure's order.", "The formation energy is relative to bcc Ba, ferromagnetic fcc Ni and fcc Al.", "Our list of phases has no other structure of this formula, so none was compared."], "values": {"formation_energy_eV_per_atom": -0.496, "energy_above_hull_meV_per_atom": 42, "cohesive_energy_eV_per_atom": 4.18, "band_gap_eV": 0.0, "states_at_fermi_level_per_eV_per_atom": 0.45, "unenhanced_sommerfeld_coefficient_mJ_per_K2_per_mol_of_atoms": 1.05, "density_g_per_cm3": 5.16, "volume_Å3_per_atom": 18.0, "magnetic_order": "none", "dimensions_of_bonding": 3, "is_polar": false, "nearest_neighbours_Å": {"Ni–Al": 2.44, "Ba–Al": 3.32}, "neighbours": {"Ba": "11 Al at 3.32 to 3.63 Å and 2 Ba at 3.37 Å", "Ni": "6 Al (2 at 2.44 and 4 at 2.48 Å) and 2 Ni at 2.58 Å", "Al1": "4 Ni at 2.48 Å, 4 Al (2 at 2.75 and 2 at 2.80 Å) and 3 Ba (1 at 3.32 and 2 at 3.42 Å)", "Al2": "4 Ni (2 at 2.44 and 2 at 2.48 Å), 3 Al at 2.75 Å and 4 Ba (1 at 3.32, 2 at 3.50 and 1 at 3.63 Å)"}, "shortest_distances_of_other_pairs_Å": {"Ba–Ni": 3.69}, "lowest_mixture_of_other_formulas": [{"formula": "NiAl", "space_group": "Pm-3m", "share_of_atoms": 0.667, "formation_energy_eV_per_atom": -0.676, "structure_is_from": "the Materials Project"}, {"formula": "Ba4Al5", "space_group": "P6_3/mmc", "share_of_atoms": 0.3, "formation_energy_eV_per_atom": -0.292, "structure_is_from": "the Materials Project"}, {"formula": "Ba", "share_of_atoms": 0.033}], "energy_above_that_mixture_meV_per_atom": 42}, "structure": {"cell": {"a": 10.835, "b": 7.718, "c": 5.165}, "sites": [["Ba", "4c", 0, 0.14, 0.25], ["Ni", "8e", 0.3108, 0, 0], ["Al", "4c", 0, 0.5701, 0.25], ["Al", "8g", 0.2088, 0.7728, 0.25]], "relaxed_in": "r²SCAN", "before_relaxation": {"source": "a calculated one from the Alexandria database", "space_group": "Cmcm", "cell": {"a": 10.867, "b": 7.785, "c": 5.21}, "sites": [["Ba", "4c", 0, 0.1424, 0.25], ["Ni", "8e", 0.3096, 0, 0], ["Al", "4c", 0, 0.5699, 0.25], ["Al", "8g", 0.2073, 0.7736, 0.25]]}}, "notes_on_the_results": {"notes": ["The relaxed crystal is itself among the listed phases, one from Alexandria.", "No lower state came from starting with parallel or opposed spins."]}, "run_times": {"relaxation_and_ground_state": ["The learned potential PET-OMat, first guess at the structure, which DFT may not use (12 atoms): 8 s on 4 vCPUs (AMD EPYC).", "r²SCAN single point, 7 runs (12 atoms): from 12 s (180 k-points, light settings) to 37 s (180 k-points, spin-polarised, light settings) on 4 vCPUs (AMD EPYC), summing to 2.9 min.", "r²SCAN single point, 4 runs: from 9 s (12 atoms, 420 k-points) to 13 s (24 atoms, 90 k-points, spin-polarised, light settings) on 16 vCPUs (AMD EPYC), summing to 46 s.", "r²SCAN relaxation (12 atoms, 192 k-points, 5 steps): 10 s on 16 vCPUs (AMD EPYC).", "r²SCAN single point with band energies (12 atoms, 200 k-points, bands at 185 k-points): 13 s on 16 vCPUs (AMD EPYC).", "Together these used 30 vCPU-minutes."]}}